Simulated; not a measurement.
{"material": "amorphous B₃₉H₃₃C₂₈ at 1.824 g/cm³", "family": "covalent amorphous films", "design": {"base": "B", "second": "C", "second_percent": 28, "third": "H", "third_percent": 33, "fourth": null, "fourth_percent": 0, "packing": 80}, "nominal_atomic_percent": {"B": 39.0, "C": 28.0, "H": 33.0}, "method": "One cell of this glass, which learned potentials quenched from the melt and DFT then relaxed. One cell's values scatter about the glass's. Springs hindered gas molecules from forming while it was hot, and where there is Si they also hinder any O from bonding to C or H. The density is an input. So fast a quench leaves far more dangling bonds than a real film has, and the composition may really crystallise or unmix. VASP then calculated the cells in r²SCAN+rVV10 at one k-point, without spin. A cell counts as relaxed if no force is over 0.15 eV/Å. A learned potential proposes how the ions follow a strain or a field, and directions in which it slides are pinned. That can leave one cell's modulus a fifth too high. The moduli are Voigt's averages, an upper bound. Neighbours are counted within 0.4 Å of the sum of their covalent radii but not across four-membered rings, and their means are over the atoms other than hydrogen. The mean bond length averages each kind of bond's median, and leaves out bonds to hydrogen. The formation energy is from the elements' crystals and molecules, whose runs had their own cutoff and k-meshes, with no correction. The electrons' responses are plain r²SCAN's. The spectrum is of independent electrons on a finer mesh, with the empty bands raised by HSE06's shift. The index is at 633 nm, from ε∞ in a finite field, with that spectrum's dispersion. A defect's absorption can pull a cell's index below √ε∞.", "check_against_measurements": {"summary": "Against measurements on deposited films, at their measured densities, this method's mean error, and its root-mean-square error in a change, were: Young's modulus 15% high and 31% (9 cases, and 4 with no value); index 31% high and 76% (10 cases, and 7 with no value); dielectric constant κ 4% low and 23% (13 cases, and 1 with no value). Over amorphous materials of all sorts, they were 1% high and 2% for 50 bond lengths, and 1% high and 13% for 53 coordination numbers. The index did no better than predicting no change. No formation energy or thermal conductivity was compared.", "properties": {"Young's modulus": {"bar": "missed, with an error in a change of 31%, against a bar of 22% and 143% for predicting no change", "least_change_taken_as_resolved": "37%"}, "dielectric constant κ": {"bar": "missed, with an error in a change of 23%, against a bar of 15% and 40% for predicting no change", "least_change_taken_as_resolved": "27%"}, "mean bond length": {"bar": "missed, with an error in a change of 2.7% among films, against a bar of 2% and 22% for predicting no change", "least_change_taken_as_resolved": "4%"}, "mean coordination number": {"bar": "missed, with an error in a change of 13% (15% among films), against a bar of 10% and 69% for predicting no change", "least_change_taken_as_resolved": "17%"}}, "failed": {"refractive index": "an error in a change of 76%, against a bar of 3.5% and 18% for predicting no change"}}, "atoms_in_the_cell": {"B": 51, "C": 37, "H": 43}, "density_g_per_cm3": 1.824, "youngs_modulus_gpa": 165.298, "mean_coordination": 4.739, "mean_bond_length_angstrom": 1.686, "formation_energy_ev_per_atom": 0.144, "pressure_gpa": 1.689, "refractive_index": 2.498, "bulk_modulus_gpa": 97.41, "shear_modulus_gpa": 67.902, "electronic_dielectric_constant": 7.653, "hse06_gap_between_levels_at_gamma_ev": 0.987, "failures": ["It gave no ions' response. The learned potential, which proposes the ions' moves, kept sliding into other minima."], "structure_from_the_learned_potential": {"cubic_cell_side_angstrom": 9.816, "positions_angstrom": {"B": [[5.397, 1.901, 4.257], [4.143, 0.573, 4.392], [2.481, 1.084, 4.678], [7.704, 4.251, 5.416], [2.744, 7.114, 2.722], [7.941, 9.703, 4.022], [1.11, 4.768, 5.293], [3.415, 0.523, 6.008], [3.279, 6.522, 4.537], [4.881, 9.004, 3.842], [3.899, 5.137, 5.633], [9.616, 0.762, 3.622], [1.05, 4.525, 3.509], [8.789, 3.194, 4.443], [4.715, 4.352, 0.236], [3.741, 3.334, 5.735], [3.843, 4.952, 3.601], [8.371, 5.621, 6.363], [7.981, 6.346, 1.274], [8.526, 6.39, 3.647], [6.023, 4.713, 7.34], [5.467, 6.733, 0.709], [1.136, 3.977, 8.131], [7.979, 4.651, 3.652], [8.396, 8.69, 5.403], [1.158, 2.1, 5.216], [7.781, 8.709, 2.328], [6.467, 9.703, 3.054], [3.439, 3.274, 2.51], [4.448, 7.891, 2.633], [5.144, 1.057, 5.773], [3.626, 2.119, 3.732], [1.247, 0.027, 0.18], [3.125, 5.734, 1.862], [4.131, 1.932, 6.82], [4.914, 7.342, 4.316], [0.464, 9.375, 5.758], [7.447, 5.889, 4.919], [2.228, 9.516, 8.114], [0.255, 6.116, 6.057], [9.46, 4.104, 6.053], [8.189, 1.623, 4.086], [2.559, 2.192, 6.164], [0.587, 6.25, 4.258], [8.859, 6.977, 5.226], [2.462, 4.453, 6.218], [4.287, 6.908, 5.992], [4.561, 3.443, 4.265], [0.355, 9.5, 7.602], [1.162, 2.153, 7.177], [9.805, 4.428, 0.621]], "C": [[1.409, 8.504, 6.744], [4.387, 3.112, 1.221], [1.362, 0.813, 1.509], [1.129, 7.003, 7.082], [7.005, 6.393, 8.623], [8.824, 3.214, 0.753], [0.065, 3.289, 7.349], [2.188, 8.733, 9.508], [2.494, 4.495, 2.719], [6.72, 1.404, 3.516], [0.499, 3.42, 4.688], [4.163, 5.77, 0.617], [5.303, 4.012, 8.642], [1.324, 4.363, 9.592], [7.855, 8.771, 6.908], [0.123, 0.355, 2.19], [9.11, 9.224, 1.706], [6.551, 0.322, 0.416], [8.936, 9.733, 6.604], [4.261, 6.402, 3.213], [5.269, 8.19, 1.312], [5.347, 2.786, 5.696], [9.53, 5.286, 2.972], [3.987, 8.003, 7.069], [6.369, 9.185, 1.558], [7.68, 7.144, 2.586], [7.638, 5.464, 7.779], [0.168, 0.401, 8.973], [0.915, 0.642, 4.704], [9.45, 5.679, 1.458], [5.211, 5.649, 6.259], [2.938, 9.052, 6.828], [6.002, 6.614, 5.332], [6.562, 3.49, 6.301], [1.869, 7.158, 4.022], [6.891, 6.367, 0.191], [1.267, 0.993, 8.127]], "H": [[6.91, 9.591, 9.353], [3.685, 6.185, 9.531], [5.313, 2.601, 1.494], [7.282, 1.097, 0.632], [9.087, 2.99, 8.026], [4.281, 1.911, 7.979], [8.126, 4.706, 8.385], [9.404, 8.677, 0.806], [1.951, 3.585, 0.234], [3.888, 2.36, 0.584], [1.74, 8.174, 4.373], [4.3, 3.734, 8.275], [2.265, 4.488, 7.5], [6.643, 6.95, 2.843], [9.066, 2.367, 0.132], [6.433, 7.421, 5.935], [3.113, 8.693, 0.239], [5.802, 3.043, 8.721], [0.35, 6.499, 1.307], [1.904, 5.275, 9.686], [7.792, 3.522, 0.565], [6.08, 0.465, 6.155], [2.082, 6.538, 7.319], [7.167, 4.402, 2.812], [6.131, 9.022, 4.132], [9.044, 0.903, 9.123], [0.562, 6.984, 8.021], [8.848, 2.873, 1.792], [6.346, 7.105, 8.135], [2.239, 0.588, 2.113], [4.931, 8.526, 7.256], [8.307, 2.106, 5.263], [6.887, 1.844, 2.525], [1.786, 7.728, 9.433], [3.787, 7.466, 7.998], [8.599, 0.939, 6.493], [7.059, 2.741, 6.931], [4.596, 8.657, 0.594], [3.161, 8.299, 2.432], [8.155, 7.954, 7.544], [6.933, 9.239, 7.211], [5.614, 0.803, 0.123], [1.323, 1.896, 1.391]]}}, "structure_relaxed_by_dft": {"cubic_cell_side_angstrom": 9.816, "positions_angstrom": {"B": [[5.429, 1.991, 4.207], [4.171, 0.601, 4.29], [2.484, 1.089, 4.593], [7.728, 4.213, 5.443], [2.611, 7.144, 2.673], [8.031, 9.542, 4.024], [1.143, 4.753, 5.367], [3.494, 0.491, 5.94], [3.262, 6.491, 4.603], [4.95, 9.066, 3.698], [3.955, 5.095, 5.57], [9.62, 0.798, 3.607], [1.002, 4.554, 3.509], [8.813, 3.146, 4.346], [4.646, 4.384, 0.235], [3.853, 3.362, 5.81], [3.826, 4.984, 3.617], [8.375, 5.561, 6.397], [7.905, 6.349, 1.287], [8.472, 6.383, 3.665], [6.053, 4.686, 7.382], [5.384, 6.767, 0.72], [1.071, 3.87, 8.167], [7.926, 4.636, 3.705], [8.55, 8.657, 5.39], [1.193, 2.119, 5.199], [7.744, 8.674, 2.296], [6.575, 0.0, 3.053], [3.423, 3.425, 2.556], [4.337, 7.809, 2.618], [5.217, 1.027, 5.697], [3.621, 2.149, 3.776], [1.314, 0.006, 0.226], [2.96, 5.808, 1.751], [4.23, 1.895, 6.787], [4.936, 7.313, 4.3], [0.494, 9.358, 5.714], [7.439, 5.883, 4.965], [2.296, 9.503, 8.086], [0.293, 6.096, 6.087], [9.493, 4.125, 6.105], [8.161, 1.642, 3.947], [2.651, 2.16, 6.045], [0.577, 6.285, 4.315], [8.896, 6.939, 5.277], [2.481, 4.283, 6.253], [4.302, 6.879, 6.017], [4.501, 3.508, 4.251], [0.456, 9.643, 7.564], [1.169, 2.07, 7.128], [9.734, 4.445, 0.632]], "C": [[1.465, 8.542, 6.707], [4.317, 3.151, 1.258], [1.4, 0.754, 1.564], [1.159, 7.046, 7.091], [6.961, 6.369, 8.631], [8.795, 3.215, 0.785], [0.047, 3.183, 7.315], [2.235, 8.731, 9.472], [2.416, 4.564, 2.704], [6.69, 1.567, 3.358], [0.511, 3.447, 4.708], [4.081, 5.794, 0.582], [5.298, 3.998, 8.679], [1.23, 4.421, 9.567], [7.957, 8.736, 6.923], [0.111, 0.315, 2.206], [9.105, 9.182, 1.704], [6.483, 0.327, 0.424], [8.98, 9.748, 6.621], [4.264, 6.403, 3.244], [5.21, 8.213, 1.383], [5.41, 2.715, 5.753], [9.497, 5.331, 2.998], [4.045, 7.998, 7.081], [6.393, 9.183, 1.586], [7.617, 7.119, 2.613], [7.658, 5.427, 7.825], [0.274, 0.436, 9.0], [0.907, 0.689, 4.696], [9.391, 5.704, 1.47], [5.236, 5.597, 6.276], [2.994, 9.059, 6.792], [6.012, 6.657, 5.385], [6.601, 3.462, 6.352], [1.884, 7.154, 4.061], [6.803, 6.401, 0.201], [1.409, 1.018, 8.131]], "H": [[6.746, 9.568, 9.341], [3.688, 6.223, 9.452], [5.251, 2.62, 1.468], [7.25, 1.09, 0.564], [9.054, 2.845, 7.964], [4.322, 1.839, 7.955], [8.154, 4.685, 8.459], [9.408, 8.605, 0.82], [1.904, 3.734, 0.29], [3.765, 2.426, 0.625], [1.785, 8.17, 4.437], [4.308, 3.688, 8.288], [2.332, 4.274, 7.537], [6.573, 6.961, 2.878], [9.048, 2.361, 0.172], [6.432, 7.436, 6.026], [3.181, 8.585, 0.148], [5.795, 3.025, 8.816], [0.295, 6.525, 1.299], [1.746, 5.385, 9.554], [7.753, 3.506, 0.6], [6.161, 0.402, 6.021], [2.107, 6.574, 7.373], [7.13, 4.385, 2.851], [6.2, 9.068, 4.064], [9.17, 0.983, 9.154], [0.578, 7.05, 8.029], [8.816, 2.871, 1.826], [6.311, 7.047, 8.073], [2.253, 0.487, 2.193], [4.991, 8.524, 7.265], [8.244, 2.126, 5.152], [6.715, 2.083, 2.389], [1.76, 7.751, 9.391], [3.83, 7.514, 8.041], [8.56, 0.912, 6.414], [7.121, 2.733, 6.993], [4.513, 8.778, 0.759], [3.076, 8.317, 2.407], [8.259, 7.946, 7.599], [6.977, 9.139, 7.148], [5.527, 0.824, 0.218], [1.401, 1.851, 1.488]]}}, "run_times": ["melt and quenches on learned NEPs in LAMMPS, and an anneal on PET-MAD-S 1.6, 6 runs (130 to 131 atoms): 8,494 to 15,419 s each on 4 vCPUs (AMD EPYC).", "r²SCAN+rVV10 relaxation in VASP, 6 runs (130 to 131 atoms): 406 to 1,091 s each on 16 vCPUs (AMD EPYC, Intel Xeon).", "r²SCAN response to a field in VASP, 4 runs (130 to 131 atoms): 639 to 1,154 s each on 16 vCPUs (AMD EPYC, Intel Xeon).", "r²SCAN+rVV10 force constants in VASP, 3 runs (130 to 131 atoms): 525 to 842 s each on 16 vCPUs (AMD EPYC, Intel Xeon).", "r²SCAN+rVV10 elastic constants in VASP, 6 runs (130 to 131 atoms): 574 to 1,433 s each on 16 vCPUs (AMD EPYC, Intel Xeon).", "HSE06 levels in VASP, 4 runs (130 to 131 atoms): 77 to 121 s each on 16 vCPUs (AMD EPYC, Intel Xeon).", "r²SCAN optical spectrum in VASP, 4 runs (130 to 131 atoms): 196 to 479 s each on 16 vCPUs (AMD EPYC).", "r²SCAN+rVV10 force constants in VASP, with no result: 293 s on 16 vCPUs (Intel Xeon)."]}